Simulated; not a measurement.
{"formula": "Sr2Ni(SeO3)2Cl2", "space_group": "P2_1/c", "property": "effective masses", "method": {"name": "r²SCAN+U without spin–orbit coupling or phonons, as the bare bands' conductivity masses, averaged over each edge's carriers at 300 K", "program": "The DFT code and BoltzTraP2 26.3.1"}, "notes": ["A carrier's mass is the harmonic mean over directions.", "The distance to the next band is the least at one k-point, among the states within 0.1 eV of the edge.", "The moments are held in their order, which a real crystal may have lost at 300 K. Another order, even of nearly the same energy, can halve or double a heavy mass.", "Values are capped at 50 mₑ. A heavier mass is only rough, and the interpolation's noise can make it far too light.", "These masses can depend strongly on the U, and with the same U two codes differed by a quarter in one of our tests. Real carriers in such a crystal may hop as small polarons, which are left out.", "The remaining notes are on the crystal's structure and ground state.", "In our tests on oxides of divalent Mn or Ni, the gap in r²SCAN with a U was mostly too narrow, by up to 1.8 eV.", "r²SCAN+U can choose the wrong magnetic order, or give one to a crystal that really has none."], "caution": "Some of these results are doubtful; see the notes after them.", "values": {"electron_mass_mₑ": "over 50", "electron_masses_by_direction_mₑ": {"along b": 48, "at 25° from [101]": "over 50", "at 23° from [10−1]": "over 50"}, "electron_density_of_states_mass_mₑ": 24, "effective_density_of_conduction_states_at_300_K_per_cm3": 2.9e+21, "distance_to_the_next_conduction_band_of_its_spin_eV": 0.0, "hole_mass_mₑ": 6.2, "hole_masses_by_direction_mₑ": {"at 19° from [101]": 3.1, "along b": 9.5, "at 21° from a": 18}, "hole_density_of_states_mass_mₑ": 11, "effective_density_of_valence_states_at_300_K_per_cm3": 9.2e+20, "distance_to_the_next_valence_band_of_its_spin_eV": 0.0}, "structure": {"cell": {"a": 5.351, "b": 6.466, "c": 13.082, "beta": 111.37}, "sites": [["Sr", "4e", 0.2832, 0.2013, 0.7667], ["Ni", "2a", 0, 0, 0], ["Se", "4e", 0.4212, 0.74, 0.927], ["Cl", "4e", 0.0622, 0.6773, 0.1041], ["O", "4e", 0.1244, 0.6249, 0.3797], ["O", "4e", 0.3835, 0.0778, 0.1056], ["O", "4e", 0.3812, 0.5722, 0.8246]], "relaxed_in": "r²SCAN+U (U = 2.4 eV on Ni)", "starting_structure": "a calculated one from the Materials Project"}, "ground_state": {"method": "r²SCAN+U", "program": "dft", "energy_above_hull_meV_per_atom": 0, "magnetic_order": "antiferromagnetic"}, "notes_on_the_results": {"notes": ["Electrons: 47.7 mₑ along b, 120 at 25° from [101] and 690 at 23° from [10−1], with a harmonic mean of 98. Their density-of-states mass, with all bands and valleys, is 23.7 mₑ. Two bands of one spin meet at the edge, to within 5 meV.", "The magnetic cell is twice as large as the crystal's primitive cell. That folds the bands, so the next band can be the same one, brought from another wavevector.", "A check of the slopes at some points suggests that the interpolation makes the electrons about 9% too heavy."], "on_the_method": {"known_error": "We have no test on magnets or on bands as narrow as its electrons' and holes', whose masses depend strongly on the functional and the U, and whose real carriers often hop as small polarons."}}, "run_times": {"this_property": ["r²SCAN+U single point with band energies, 10 runs (52 atoms, 48 k-points, spin-polarised): from 58 s (bands at 2 k-points) to 5.9 min (bands at 160 k-points) on 16 vCPUs (AMD EPYC), summing to 41 min.", "BoltzTraP2, band interpolation and Boltzmann transport (52 atoms, 32 bands, 510 irreducible k-points): 18 s on 4 vCPUs (Intel Xeon).", "Together these used 11 vCPU-hours."]}}